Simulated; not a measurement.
{"material": "amorphous La₀.₉Hf₀.₁O₁.₁₃N₀.₂₈ on 4H-SiC", "family": "amorphous insulators on GaN and silicon carbide", "design": {"channel": "4H-SiC", "host": "La", "guest": "Hf", "share": 0.1, "nitrogen": 0.2}, "what": "one periodic stack of amorphous La₀.₉Hf₀.₁O₁.₁₃N₀.₂₈ and 4H-SiC(0001), with two interfaces", "formula": "Hf4La33C120H24N13O50Si120", "method": "Quenched from the melt with the learned potential PET-MAD, and partly relaxed in r²SCAN with the channel's inner planes held. The barriers use this stack's line-up, HSE06 edges for the channel, and dielectric-dependent PBE0 edges for the vibrating glass. The channel is two mirrored halves, whose backs are capped with hydrogen and face each other across a gap.", "check_against_measurements": {"summary": "Barriers for holes were compared with 18 photoemission values from three groups, mostly of simple oxides on GaN. A change of insulator within one group's values was 0.63 eV off, against 1.03 eV for predicting no change, but among the metal oxides alone it was hardly better than predicting no change. Barriers for electrons failed the same check (1.6 eV off, no better than no change), and oxynitrides, the interface's own dipole and the other properties are unchecked.", "properties": {"barrier for holes": {"bar": "missed, with an error in a change of 0.63 eV, where 0.5 was allowed and predicting no change gives 1.03", "least_change_taken_as_resolved": "0.65 eV"}}, "failed": {"barrier for electrons": "an error in a change of 1.63 eV, against a bar of 0.50 and 1.60 for predicting no change"}}, "known_limit": "Against 12 measured cases on GaN and SiC, ten of this method's conduction edges were within about 0.8 eV, as often high as low. MgO's was about 3 eV too low, and that of an oxide of Al and Ti 1.5 eV too high. So a change in the barrier for electrons between insulators was no better than predicting none.", "caveats": ["By our own rule, a cell is partly crystallised if its cations' strongest Bragg peak is over half a perfect crystal's. Glassy ones have 0.15 to 0.4 of it, and some lie between.", "The hybrid's gaps of these glasses can miss those of real films by about 2 eV either way. Silica's is 9.9 eV against a measured 8.9 (Afanas'ev and Stesmans, 2000), and MgO's barriers on GaN are 2.3 eV for holes and 0.1 for electrons, against a measured 1.2 and 2.8 (Supardan and colleagues, 2019)."], "quench_ps": 13.8, "partly_crystallised": false, "strongest_bragg_peak_of_the_cations": 0.307, "barriers_ev": {"electrons": 0.047, "holes": 0.405}, "r2scan_gap_at_one_k_point_ev": 0.986, "largest_force_left_ev_angstrom": 1.249, "structure_from_learned_potential": {"lattice_angstrom": [[9.228, 5.328, 0.0], [-9.228, 5.328, 0.0], [0.0, 0.0, 48.511]], "sites_fractional": [["Si", 0.0219, 0.5031, 0.5615], ["Si", 0.166, 0.833, 0.5651], ["Si", 0.9984, 0.0086, 0.5667], ["Si", 0.1686, 0.3625, 0.5627], ["Si", 0.3124, 0.6478, 0.5623], ["Si", 0.3345, 0.1718, 0.5585], ["Si", 0.4865, 0.4948, 0.5678], ["Si", 0.6618, 0.8258, 0.5671], ["Si", 0.5007, 0.9985, 0.567], ["Si", 0.6661, 0.3365, 0.569], ["Si", 0.8401, 0.67, 0.5672], ["Si", 0.8343, 0.1717, 0.5658], ["C", 0.1676, 0.6765, 0.5485], ["C", 0.3336, 0.0019, 0.5532], ["C", 0.1672, 0.1784, 0.5545], ["C", 0.3383, 0.5033, 0.5483], ["C", 0.4923, 0.826, 0.5543], ["C", 0.502, 0.3373, 0.5526], ["C", 0.6657, 0.661, 0.5542], ["C", 0.8285, 0.9993, 0.5535], ["C", 0.6645, 0.1677, 0.5537], ["C", 0.8419, 0.5014, 0.5548], ["C", 0.0022, 0.8412, 0.5534], ["C", 0.9942, 0.328, 0.5488], ["Si", 0.1666, 0.6684, 0.5112], ["Si", 0.3339, 1.0, 0.5129], ["Si", 0.1663, 0.1691, 0.513], ["Si", 0.3348, 0.5007, 0.5112], ["Si", 0.4988, 0.8317, 0.5139], ["Si", 0.5014, 0.3349, 0.513], ["Si", 0.6662, 0.6655, 0.5143], ["Si", 0.8319, 0.9992, 0.5139], ["Si", 0.6665, 0.1671, 0.5141], ["Si", 0.8349, 0.4999, 0.5141], ["Si", 0.9994, 0.8342, 0.5137], ["Si", 0.9984, 0.332, 0.5114], ["C", 0.1667, 0.5, 0.5001], ["C", 0.3333, 0.8333, 0.5001], ["C", 0.1667, 1.0, 0.5001], ["C", 0.3333, 0.3333, 0.5001], ["C", 0.5, 0.6667, 0.5001], ["C", 0.5, 0.1667, 0.5001], ["C", 0.6667, 0.5, 0.5001], ["C", 0.8333, 0.8333, 0.5001], ["C", 0.6667, 1.0, 0.5001], ["C", 0.8333, 0.3333, 0.5001], ["C", 0.0, 0.6667, 0.5001], ["C", 0.0, 0.1667, 0.5001], ["Si", 0.1667, 0.5, 0.4611], ["Si", 0.3333, 0.8333, 0.4611], ["Si", 0.1667, 1.0, 0.4611], ["Si", 0.3333, 0.3333, 0.4611], ["Si", 0.5, 0.6667, 0.4611], ["Si", 0.5, 0.1667, 0.4611], ["Si", 0.6667, 0.5, 0.4611], ["Si", 0.8333, 0.8333, 0.4611], ["Si", 0.6667, 1.0, 0.4611], ["Si", 0.8333, 0.3333, 0.4611], ["Si", 0.0, 0.6667, 0.4611], ["Si", 0.0, 0.1667, 0.4611], ["C", 0.1667, 0.6667, 0.4481], ["C", 0.3333, 0.0, 0.4481], ["C", 0.1667, 0.1667, 0.4481], ["C", 0.3333, 0.5, 0.4481], ["C", 0.5, 0.8333, 0.4481], ["C", 0.5, 0.3333, 0.4481], ["C", 0.6667, 0.6667, 0.4481], ["C", 0.8333, 0.0, 0.4481], ["C", 0.6667, 0.1667, 0.4481], ["C", 0.8333, 0.5, 0.4481], ["C", 0.0, 0.8333, 0.4481], ["C", 0.0, 0.3333, 0.4481], ["Si", 0.1667, 0.6667, 0.4092], ["Si", 0.3333, 0.0, 0.4092], ["Si", 0.1667, 0.1667, 0.4092], ["Si", 0.3333, 0.5, 0.4092], ["Si", 0.5, 0.8333, 0.4092], ["Si", 0.5, 0.3333, 0.4092], ["Si", 0.6667, 0.6667, 0.4092], ["Si", 0.8333, 0.0, 0.4092], ["Si", 0.6667, 0.1667, 0.4092], ["Si", 0.8333, 0.5, 0.4092], ["Si", 0.0, 0.8333, 0.4092], ["Si", 0.0, 0.3333, 0.4092], ["C", 1.0, 0.5, 0.3963], ["C", 0.1667, 0.8333, 0.3963], ["C", 0.0, 0.0, 0.3963], ["C", 0.1667, 0.3333, 0.3963], ["C", 0.3333, 0.6667, 0.3963], ["C", 0.3333, 0.1667, 0.3963], ["C", 0.5, 0.5, 0.3963], ["C", 0.6667, 0.8333, 0.3963], ["C", 0.5, 1.0, 0.3963], ["C", 0.6667, 0.3333, 0.3963], ["C", 0.8333, 0.6667, 0.3963], ["C", 0.8333, 0.1667, 0.3963], ["Si", 1.0, 0.5, 0.3573], ["Si", 0.1667, 0.8333, 0.3573], ["Si", 0.0, 0.0, 0.3573], ["Si", 0.1667, 0.3333, 0.3573], ["Si", 0.3333, 0.6667, 0.3573], ["Si", 0.3333, 0.1667, 0.3573], ["Si", 0.5, 0.5, 0.3573], ["Si", 0.6667, 0.8333, 0.3573], ["Si", 0.5, 1.0, 0.3573], ["Si", 0.6667, 0.3333, 0.3573], ["Si", 0.8333, 0.6667, 0.3573], ["Si", 0.8333, 0.1667, 0.3573], ["C", 0.1667, 0.6667, 0.3443], ["C", 0.3333, 0.0, 0.3443], ["C", 0.1667, 0.1667, 0.3443], ["C", 0.3333, 0.5, 0.3443], ["C", 0.5, 0.8333, 0.3443], ["C", 0.5, 0.3333, 0.3443], ["C", 0.6667, 0.6667, 0.3443], ["C", 0.8333, 0.0, 0.3443], ["C", 0.6667, 0.1667, 0.3443], ["C", 0.8333, 0.5, 0.3443], ["C", 0.0, 0.8333, 0.3443], ["C", 0.0, 0.3333, 0.3443], ["H", 0.1667, 0.6667, 0.3222], ["H", 0.3333, 0.0, 0.3222], ["H", 0.1667, 0.1667, 0.3222], ["H", 0.3333, 0.5, 0.3222], ["H", 0.5, 0.8333, 0.3222], ["H", 0.5, 0.3333, 0.3222], ["H", 0.6667, 0.6667, 0.3222], ["H", 0.8333, 0.0, 0.3222], ["H", 0.6667, 0.1667, 0.3222], ["H", 0.8333, 0.5, 0.3222], ["H", 0.0, 0.8333, 0.3222], ["H", 0.0, 0.3333, 0.3222], ["Si", 0.0088, 0.5066, 0.9991], ["Si", 0.1673, 0.8355, 0.9997], ["Si", 0.9958, 0.9943, 0.9989], ["Si", 0.1655, 0.3313, 0.998], ["Si", 0.3392, 0.674, 0.9985], ["Si", 0.333, 0.1651, 0.9999], ["Si", 0.5024, 0.4986, 0.9991], ["Si", 0.6696, 0.8313, 0.0017], ["Si", 0.499, 0.0041, 0.0003], ["Si", 0.6755, 0.3341, 0.9983], ["Si", 0.8355, 0.6654, 0.0044], ["Si", 0.8295, 0.1598, 0.9988], ["C", 0.1722, 0.6707, 0.0127], ["C", 0.3322, 0.0005, 0.0135], ["C", 0.1647, 0.1646, 0.0119], ["C", 0.334, 0.5011, 0.0112], ["C", 0.5033, 0.8365, 0.0129], ["C", 0.5031, 0.3321, 0.0123], ["C", 0.666, 0.6635, 0.0141], ["C", 0.8345, 0.9988, 0.0134], ["C", 0.6684, 0.1668, 0.013], ["C", 0.839, 0.4998, 0.0132], ["C", 0.0014, 0.8341, 0.0139], ["C", 0.9991, 0.3323, 0.0114], ["Si", 0.1679, 0.6673, 0.0516], ["Si", 0.3331, 0.0002, 0.052], ["Si", 0.1662, 0.1664, 0.0512], ["Si", 0.3331, 0.5001, 0.051], ["Si", 0.5002, 0.8339, 0.0518], ["Si", 0.5005, 0.3329, 0.0513], ["Si", 0.6664, 0.6658, 0.0526], ["Si", 0.8338, 0.0004, 0.052], ["Si", 0.667, 0.1669, 0.0516], ["Si", 0.8343, 0.4996, 0.0521], ["Si", 0.0003, 0.8337, 0.0524], ["Si", 0.9998, 0.3331, 0.051], ["C", 0.1667, 0.5, 0.0648], ["C", 0.3333, 0.8333, 0.0648], ["C", 0.1667, 1.0, 0.0648], ["C", 0.3333, 0.3333, 0.0648], ["C", 0.5, 0.6667, 0.0648], ["C", 0.5, 0.1667, 0.0648], ["C", 0.6667, 0.5, 0.0648], ["C", 0.8333, 0.8333, 0.0648], ["C", 0.6667, 1.0, 0.0648], ["C", 0.8333, 0.3333, 0.0648], ["C", 0.0, 0.6667, 0.0648], ["C", 0.0, 0.1667, 0.0648], ["Si", 0.1667, 0.5, 0.1038], ["Si", 0.3333, 0.8333, 0.1038], ["Si", 0.1667, 1.0, 0.1038], ["Si", 0.3333, 0.3333, 0.1038], ["Si", 0.5, 0.6667, 0.1038], ["Si", 0.5, 0.1667, 0.1038], ["Si", 0.6667, 0.5, 0.1038], ["Si", 0.8333, 0.8333, 0.1038], ["Si", 0.6667, 1.0, 0.1038], ["Si", 0.8333, 0.3333, 0.1038], ["Si", 0.0, 0.6667, 0.1038], ["Si", 0.0, 0.1667, 0.1038], ["C", 0.1667, 0.6667, 0.1168], ["C", 0.3333, 0.0, 0.1168], ["C", 0.1667, 0.1667, 0.1168], ["C", 0.3333, 0.5, 0.1168], ["C", 0.5, 0.8333, 0.1168], ["C", 0.5, 0.3333, 0.1168], ["C", 0.6667, 0.6667, 0.1168], ["C", 0.8333, 0.0, 0.1168], ["C", 0.6667, 0.1667, 0.1168], ["C", 0.8333, 0.5, 0.1168], ["C", 0.0, 0.8333, 0.1168], ["C", 0.0, 0.3333, 0.1168], ["Si", 0.1667, 0.6667, 0.1557], ["Si", 0.3333, 0.0, 0.1557], ["Si", 0.1667, 0.1667, 0.1557], ["Si", 0.3333, 0.5, 0.1557], ["Si", 0.5, 0.8333, 0.1557], ["Si", 0.5, 0.3333, 0.1557], ["Si", 0.6667, 0.6667, 0.1557], ["Si", 0.8333, 0.0, 0.1557], ["Si", 0.6667, 0.1667, 0.1557], ["Si", 0.8333, 0.5, 0.1557], ["Si", 0.0, 0.8333, 0.1557], ["Si", 0.0, 0.3333, 0.1557], ["C", 1.0, 0.5, 0.1686], ["C", 0.1667, 0.8333, 0.1686], ["C", 0.0, 0.0, 0.1686], ["C", 0.1667, 0.3333, 0.1686], ["C", 0.3333, 0.6667, 0.1686], ["C", 0.3333, 0.1667, 0.1686], ["C", 0.5, 0.5, 0.1686], ["C", 0.6667, 0.8333, 0.1686], ["C", 0.5, 1.0, 0.1686], ["C", 0.6667, 0.3333, 0.1686], ["C", 0.8333, 0.6667, 0.1686], ["C", 0.8333, 0.1667, 0.1686], ["Si", 1.0, 0.5, 0.2076], ["Si", 0.1667, 0.8333, 0.2076], ["Si", 0.0, 0.0, 0.2076], ["Si", 0.1667, 0.3333, 0.2076], ["Si", 0.3333, 0.6667, 0.2076], ["Si", 0.3333, 0.1667, 0.2076], ["Si", 0.5, 0.5, 0.2076], ["Si", 0.6667, 0.8333, 0.2076], ["Si", 0.5, 1.0, 0.2076], ["Si", 0.6667, 0.3333, 0.2076], ["Si", 0.8333, 0.6667, 0.2076], ["Si", 0.8333, 0.1667, 0.2076], ["C", 0.1667, 0.6667, 0.2206], ["C", 0.3333, 0.0, 0.2206], ["C", 0.1667, 0.1667, 0.2206], ["C", 0.3333, 0.5, 0.2206], ["C", 0.5, 0.8333, 0.2206], ["C", 0.5, 0.3333, 0.2206], ["C", 0.6667, 0.6667, 0.2206], ["C", 0.8333, 0.0, 0.2206], ["C", 0.6667, 0.1667, 0.2206], ["C", 0.8333, 0.5, 0.2206], ["C", 0.0, 0.8333, 0.2206], ["C", 0.0, 0.3333, 0.2206], ["H", 0.1667, 0.6667, 0.2427], ["H", 0.3333, 0.0, 0.2427], ["H", 0.1667, 0.1667, 0.2427], ["H", 0.3333, 0.5, 0.2427], ["H", 0.5, 0.8333, 0.2427], ["H", 0.5, 0.3333, 0.2427], ["H", 0.6667, 0.6667, 0.2427], ["H", 0.8333, 0.0, 0.2427], ["H", 0.6667, 0.1667, 0.2427], ["H", 0.8333, 0.5, 0.2427], ["H", 0.0, 0.8333, 0.2427], ["H", 0.0, 0.3333, 0.2427], ["La", 0.944, 0.5142, 0.7993], ["O", 0.847, 0.5629, 0.6586], ["N", 0.7134, 0.3564, 0.7772], ["La", 0.8542, 0.5588, 0.8774], ["La", 0.2048, 0.2969, 0.6248], ["La", 0.3171, 0.7377, 0.6294], ["La", 0.3005, 0.2001, 0.6887], ["O", 0.1731, 0.8117, 0.5982], ["O", 0.0323, 0.2486, 0.9077], ["O", 0.981, 0.0251, 0.7781], ["O", 0.3696, 0.3166, 0.9165], ["N", 0.3166, 0.3246, 0.7929], ["O", 0.6728, 0.6078, 0.8619], ["O", 0.8879, 0.3982, 0.8441], ["O", 0.9673, 0.4493, 0.7163], ["O", 0.6503, 0.4215, 0.9086], ["La", 0.9026, 0.4431, 0.6225], ["La", 0.8062, 0.8828, 0.8151], ["O", 0.0254, 0.5236, 0.9655], ["O", 0.3533, 0.6937, 0.9646], ["O", 0.6268, 0.6622, 0.7985], ["La", 0.5865, 0.9195, 0.9396], ["N", 0.6948, 0.3435, 0.9634], ["La", 0.0789, 0.874, 0.7602], ["O", 0.8715, 0.7318, 0.7291], ["Hf", 0.5069, 0.467, 0.8844], ["La", 0.7522, 0.9993, 0.633], ["O", 0.7639, 0.249, 0.6538], ["La", 0.5051, 0.9441, 0.7013], ["N", 0.6575, 0.3502, 0.6035], ["La", 0.284, 0.1407, 0.8303], ["O", 0.5195, 0.3961, 0.662], ["La", 0.7024, 0.1491, 0.832], ["O", 0.9013, 0.7061, 0.7915], ["La", 0.9544, 0.2835, 0.6831], ["La", 0.5067, 0.1569, 0.6342], ["N", 0.1145, 0.5149, 0.6536], ["O", 0.1533, 0.6931, 0.772], ["La", 0.4404, 0.0953, 0.8906], ["O", 0.4036, 0.6507, 0.767], ["O", 0.2887, 0.012, 0.7911], ["Hf", 0.0931, 0.2261, 0.793], ["O", 0.4977, 0.9891, 0.6005], ["La", 0.1683, 0.7652, 0.925], ["La", 0.4582, 0.2128, 0.7617], ["La", 0.485, 0.7653, 0.8676], ["O", 0.0333, 0.5203, 0.8998], ["O", 0.2172, 0.9948, 0.9024], ["La", 0.7597, 0.6882, 0.9422], ["O", 0.8266, 0.8452, 0.6544], ["O", 0.8605, 0.6794, 0.6008], ["O", 0.5168, 0.0373, 0.7497], ["O", 0.5674, 0.6652, 0.9133], ["La", 0.0728, 0.663, 0.6854], ["O", 0.6927, 0.0107, 0.7949], ["N", 0.0621, 0.1757, 0.8328], ["O", 0.8606, 0.2009, 0.599], ["O", 0.3348, 0.169, 0.9658], ["La", 0.8992, 0.3421, 0.9366], ["O", 0.5283, 0.3827, 0.7268], ["La", 0.1269, 0.1178, 0.9308], ["N", 0.349, 0.6616, 0.8252], ["La", 0.648, 0.584, 0.6296], ["La", 0.3949, 0.8531, 0.7911], ["O", 0.2791, 0.1359, 0.6337], ["O", 0.2197, 0.8461, 0.6554], ["La", 0.1905, 0.5477, 0.7424], ["Hf", 0.5142, 0.3312, 0.947], ["O", 0.4435, 0.2919, 0.8608], ["O", 0.4892, 0.1411, 0.686], ["O", 0.4908, 0.0088, 0.967], ["La", 0.0567, 0.8962, 0.6313], ["La", 0.9061, 0.9379, 0.6998], ["O", 0.4626, 0.0443, 0.8437], ["O", 0.159, 0.0311, 0.7212], ["O", 0.2823, 0.7334, 0.7127], ["N", 0.4178, 0.8724, 0.9037], ["O", 0.3364, 0.5031, 0.881], ["La", 0.3263, 0.5138, 0.934], ["O", 0.0157, 0.3501, 0.7776], ["O", 0.0098, 0.0351, 0.6002], ["O", 0.1582, 0.842, 0.9668], ["La", 0.7007, 0.577, 0.7597], ["O", 0.9802, 0.9732, 0.9657], ["N", 0.0777, 0.1626, 0.6689], ["La", 0.6821, 0.389, 0.6905], ["O", 0.658, 0.8164, 0.6007], ["O", 0.7049, 0.9543, 0.8505], ["Hf", 0.4145, 0.5541, 0.8006], ["N", 0.4308, 0.4703, 0.6012], ["O", 0.9345, 0.725, 0.9112], ["La", 0.0936, 0.3704, 0.8671], ["O", 0.1612, 0.3262, 0.9642], ["N", 0.7796, 0.0609, 0.7111], ["O", 0.8151, 0.1396, 0.9653], ["O", 0.6752, 0.8169, 0.9685], ["N", 0.5136, 0.5004, 0.9639], ["La", 0.7734, 0.1636, 0.7552], ["N", 0.1633, 0.5047, 0.5869], ["O", 0.5274, 0.8913, 0.6545]]}, "structure_after_r2scan": {"lattice_angstrom": [[9.228, 5.328, 0.0], [-9.228, 5.328, 0.0], [0.0, 0.0, 48.511]], "sites_fractional": [["Si", 0.0202, 0.5013, 0.5613], ["Si", 0.164, 0.8293, 0.565], ["Si", 0.992, 0.0061, 0.5665], ["Si", 0.1655, 0.3585, 0.5628], ["Si", 0.312, 0.6461, 0.5622], ["Si", 0.329, 0.1665, 0.5635], ["Si", 0.4879, 0.4964, 0.5672], ["Si", 0.6607, 0.8252, 0.5669], ["Si", 0.4988, 0.9957, 0.567], ["Si", 0.6616, 0.3328, 0.5691], ["Si", 0.8372, 0.6681, 0.567], ["Si", 0.8301, 0.1689, 0.5655], ["C", 0.1665, 0.6736, 0.5484], ["C", 0.3314, 0.9997, 0.5537], ["C", 0.1638, 0.1748, 0.5549], ["C", 0.3359, 0.5004, 0.5485], ["C", 0.4915, 0.8247, 0.5541], ["C", 0.4965, 0.3328, 0.5535], ["C", 0.665, 0.6611, 0.5537], ["C", 0.8251, 0.9981, 0.5527], ["C", 0.6615, 0.1655, 0.5534], ["C", 0.8386, 0.4993, 0.5548], ["C", 0.0001, 0.8392, 0.5535], ["C", 0.9919, 0.3262, 0.549], ["Si", 0.1666, 0.6682, 0.5112], ["Si", 0.3336, 0.0004, 0.5135], ["Si", 0.1665, 0.1691, 0.5135], ["Si", 0.3346, 0.5003, 0.5114], ["Si", 0.4982, 0.831, 0.5139], ["Si", 0.4997, 0.3331, 0.5138], ["Si", 0.6662, 0.6654, 0.5142], ["Si", 0.8311, 0.9989, 0.5137], ["Si", 0.6656, 0.1664, 0.5142], ["Si", 0.8346, 0.4992, 0.5142], ["Si", 0.9993, 0.8342, 0.514], ["Si", 0.9981, 0.3314, 0.5115], ["C", 0.1667, 0.5, 0.5001], ["C", 0.3333, 0.8333, 0.5001], ["C", 0.1667, 1.0, 0.5001], ["C", 0.3333, 0.3333, 0.5001], ["C", 0.5, 0.6667, 0.5001], ["C", 0.5, 0.1667, 0.5001], ["C", 0.6667, 0.5, 0.5001], ["C", 0.8333, 0.8333, 0.5001], ["C", 0.6667, 1.0, 0.5001], ["C", 0.8333, 0.3333, 0.5001], ["C", 0.0, 0.6667, 0.5001], ["C", 0.0, 0.1667, 0.5001], ["Si", 0.1667, 0.5, 0.4611], ["Si", 0.3333, 0.8333, 0.4611], ["Si", 0.1667, 1.0, 0.4611], ["Si", 0.3333, 0.3333, 0.4611], ["Si", 0.5, 0.6667, 0.4611], ["Si", 0.5, 0.1667, 0.4611], ["Si", 0.6667, 0.5, 0.4611], ["Si", 0.8333, 0.8333, 0.4611], ["Si", 0.6667, 1.0, 0.4611], ["Si", 0.8333, 0.3333, 0.4611], ["Si", 0.0, 0.6667, 0.4611], ["Si", 0.0, 0.1667, 0.4611], ["C", 0.1667, 0.6667, 0.4481], ["C", 0.3333, 0.0, 0.4481], ["C", 0.1667, 0.1667, 0.4481], ["C", 0.3333, 0.5, 0.4481], ["C", 0.5, 0.8333, 0.4481], ["C", 0.5, 0.3333, 0.4481], ["C", 0.6667, 0.6667, 0.4481], ["C", 0.8333, 0.0, 0.4481], ["C", 0.6667, 0.1667, 0.4481], ["C", 0.8333, 0.5, 0.4481], ["C", 0.0, 0.8333, 0.4481], ["C", 0.0, 0.3333, 0.4481], ["Si", 0.1667, 0.6667, 0.4092], ["Si", 0.3333, 0.0, 0.4092], ["Si", 0.1667, 0.1667, 0.4092], ["Si", 0.3333, 0.5, 0.4092], ["Si", 0.5, 0.8333, 0.4092], ["Si", 0.5, 0.3333, 0.4092], ["Si", 0.6667, 0.6667, 0.4092], ["Si", 0.8333, 0.0, 0.4092], ["Si", 0.6667, 0.1667, 0.4092], ["Si", 0.8333, 0.5, 0.4092], ["Si", 0.0, 0.8333, 0.4092], ["Si", 0.0, 0.3333, 0.4092], ["C", 1.0, 0.5, 0.3963], ["C", 0.1667, 0.8333, 0.3963], ["C", 0.0, 0.0, 0.3963], ["C", 0.1667, 0.3333, 0.3963], ["C", 0.3333, 0.6667, 0.3963], ["C", 0.3333, 0.1667, 0.3963], ["C", 0.5, 0.5, 0.3963], ["C", 0.6667, 0.8333, 0.3963], ["C", 0.5, 1.0, 0.3963], ["C", 0.6667, 0.3333, 0.3963], ["C", 0.8333, 0.6667, 0.3963], ["C", 0.8333, 0.1667, 0.3963], ["Si", 1.0, 0.5, 0.3573], ["Si", 0.1667, 0.8333, 0.3573], ["Si", 0.0, 0.0, 0.3573], ["Si", 0.1667, 0.3333, 0.3573], ["Si", 0.3333, 0.6667, 0.3573], ["Si", 0.3333, 0.1667, 0.3573], ["Si", 0.5, 0.5, 0.3573], ["Si", 0.6667, 0.8333, 0.3573], ["Si", 0.5, 1.0, 0.3573], ["Si", 0.6667, 0.3333, 0.3573], ["Si", 0.8333, 0.6667, 0.3573], ["Si", 0.8333, 0.1667, 0.3573], ["C", 0.1667, 0.6667, 0.3443], ["C", 0.3333, 0.0, 0.3443], ["C", 0.1667, 0.1667, 0.3443], ["C", 0.3333, 0.5, 0.3443], ["C", 0.5, 0.8333, 0.3443], ["C", 0.5, 0.3333, 0.3443], ["C", 0.6667, 0.6667, 0.3443], ["C", 0.8333, 0.0, 0.3443], ["C", 0.6667, 0.1667, 0.3443], ["C", 0.8333, 0.5, 0.3443], ["C", 0.0, 0.8333, 0.3443], ["C", 0.0, 0.3333, 0.3443], ["H", 0.1667, 0.6667, 0.3222], ["H", 0.3333, 0.0, 0.3222], ["H", 0.1667, 0.1667, 0.3222], ["H", 0.3333, 0.5, 0.3222], ["H", 0.5, 0.8333, 0.3222], ["H", 0.5, 0.3333, 0.3222], ["H", 0.6667, 0.6667, 0.3222], ["H", 0.8333, 0.0, 0.3222], ["H", 0.6667, 0.1667, 0.3222], ["H", 0.8333, 0.5, 0.3222], ["H", 0.0, 0.8333, 0.3222], ["H", 0.0, 0.3333, 0.3222], ["Si", 0.0094, 0.5083, 0.9992], ["Si", 0.1679, 0.8352, 0.9995], ["Si", 0.9946, 0.9953, 0.9986], ["Si", 0.1647, 0.3318, 0.9971], ["Si", 0.3382, 0.6729, 0.9984], ["Si", 0.3332, 0.1645, 0.9996], ["Si", 0.5032, 0.4954, 0.9981], ["Si", 0.6683, 0.8334, 0.0024], ["Si", 0.4979, 0.003, 0.0004], ["Si", 0.6752, 0.332, 0.998], ["Si", 0.8361, 0.6655, 0.0096], ["Si", 0.8275, 0.1581, 0.9996], ["C", 0.1722, 0.6709, 0.0129], ["C", 0.3315, 0.0002, 0.0134], ["C", 0.1647, 0.1649, 0.0111], ["C", 0.3351, 0.5003, 0.0105], ["C", 0.5017, 0.8356, 0.0132], ["C", 0.5033, 0.3311, 0.0121], ["C", 0.6664, 0.6633, 0.0137], ["C", 0.8345, 0.9985, 0.0139], ["C", 0.6674, 0.1659, 0.0132], ["C", 0.8382, 0.4996, 0.0131], ["C", 0.0013, 0.8344, 0.0137], ["C", 0.9986, 0.3327, 0.011], ["Si", 0.1685, 0.6675, 0.0515], ["Si", 0.3332, 0.0, 0.0518], ["Si", 0.166, 0.1667, 0.0508], ["Si", 0.333, 0.4993, 0.0506], ["Si", 0.4999, 0.8342, 0.0518], ["Si", 0.5001, 0.332, 0.0511], ["Si", 0.6655, 0.6655, 0.053], ["Si", 0.8339, 0.0008, 0.0521], ["Si", 0.6663, 0.1664, 0.0516], ["Si", 0.8339, 0.4986, 0.0527], ["Si", 0.0012, 0.8346, 0.0529], ["Si", 0.0001, 0.3332, 0.0508], ["C", 0.1667, 0.5, 0.0648], ["C", 0.3333, 0.8333, 0.0648], ["C", 0.1667, 1.0, 0.0648], ["C", 0.3333, 0.3333, 0.0648], ["C", 0.5, 0.6667, 0.0648], ["C", 0.5, 0.1667, 0.0648], ["C", 0.6667, 0.5, 0.0648], ["C", 0.8333, 0.8333, 0.0648], ["C", 0.6667, 1.0, 0.0648], ["C", 0.8333, 0.3333, 0.0648], ["C", 0.0, 0.6667, 0.0648], ["C", 0.0, 0.1667, 0.0648], ["Si", 0.1667, 0.5, 0.1038], ["Si", 0.3333, 0.8333, 0.1038], ["Si", 0.1667, 1.0, 0.1038], ["Si", 0.3333, 0.3333, 0.1038], ["Si", 0.5, 0.6667, 0.1038], ["Si", 0.5, 0.1667, 0.1038], ["Si", 0.6667, 0.5, 0.1038], ["Si", 0.8333, 0.8333, 0.1038], ["Si", 0.6667, 1.0, 0.1038], ["Si", 0.8333, 0.3333, 0.1038], ["Si", 0.0, 0.6667, 0.1038], ["Si", 0.0, 0.1667, 0.1038], ["C", 0.1667, 0.6667, 0.1168], ["C", 0.3333, 0.0, 0.1168], ["C", 0.1667, 0.1667, 0.1168], ["C", 0.3333, 0.5, 0.1168], ["C", 0.5, 0.8333, 0.1168], ["C", 0.5, 0.3333, 0.1168], ["C", 0.6667, 0.6667, 0.1168], ["C", 0.8333, 0.0, 0.1168], ["C", 0.6667, 0.1667, 0.1168], ["C", 0.8333, 0.5, 0.1168], ["C", 0.0, 0.8333, 0.1168], ["C", 0.0, 0.3333, 0.1168], ["Si", 0.1667, 0.6667, 0.1557], ["Si", 0.3333, 0.0, 0.1557], ["Si", 0.1667, 0.1667, 0.1557], ["Si", 0.3333, 0.5, 0.1557], ["Si", 0.5, 0.8333, 0.1557], ["Si", 0.5, 0.3333, 0.1557], ["Si", 0.6667, 0.6667, 0.1557], ["Si", 0.8333, 0.0, 0.1557], ["Si", 0.6667, 0.1667, 0.1557], ["Si", 0.8333, 0.5, 0.1557], ["Si", 0.0, 0.8333, 0.1557], ["Si", 0.0, 0.3333, 0.1557], ["C", 1.0, 0.5, 0.1686], ["C", 0.1667, 0.8333, 0.1686], ["C", 0.0, 0.0, 0.1686], ["C", 0.1667, 0.3333, 0.1686], ["C", 0.3333, 0.6667, 0.1686], ["C", 0.3333, 0.1667, 0.1686], ["C", 0.5, 0.5, 0.1686], ["C", 0.6667, 0.8333, 0.1686], ["C", 0.5, 1.0, 0.1686], ["C", 0.6667, 0.3333, 0.1686], ["C", 0.8333, 0.6667, 0.1686], ["C", 0.8333, 0.1667, 0.1686], ["Si", 1.0, 0.5, 0.2076], ["Si", 0.1667, 0.8333, 0.2076], ["Si", 0.0, 0.0, 0.2076], ["Si", 0.1667, 0.3333, 0.2076], ["Si", 0.3333, 0.6667, 0.2076], ["Si", 0.3333, 0.1667, 0.2076], ["Si", 0.5, 0.5, 0.2076], ["Si", 0.6667, 0.8333, 0.2076], ["Si", 0.5, 1.0, 0.2076], ["Si", 0.6667, 0.3333, 0.2076], ["Si", 0.8333, 0.6667, 0.2076], ["Si", 0.8333, 0.1667, 0.2076], ["C", 0.1667, 0.6667, 0.2206], ["C", 0.3333, 0.0, 0.2206], ["C", 0.1667, 0.1667, 0.2206], ["C", 0.3333, 0.5, 0.2206], ["C", 0.5, 0.8333, 0.2206], ["C", 0.5, 0.3333, 0.2206], ["C", 0.6667, 0.6667, 0.2206], ["C", 0.8333, 0.0, 0.2206], ["C", 0.6667, 0.1667, 0.2206], ["C", 0.8333, 0.5, 0.2206], ["C", 0.0, 0.8333, 0.2206], ["C", 0.0, 0.3333, 0.2206], ["H", 0.1667, 0.6667, 0.2427], ["H", 0.3333, 0.0, 0.2427], ["H", 0.1667, 0.1667, 0.2427], ["H", 0.3333, 0.5, 0.2427], ["H", 0.5, 0.8333, 0.2427], ["H", 0.5, 0.3333, 0.2427], ["H", 0.6667, 0.6667, 0.2427], ["H", 0.8333, 0.0, 0.2427], ["H", 0.6667, 0.1667, 0.2427], ["H", 0.8333, 0.5, 0.2427], ["H", 0.0, 0.8333, 0.2427], ["H", 0.0, 0.3333, 0.2427], ["La", 0.9355, 0.4986, 0.8014], ["O", 0.818, 0.5441, 0.6581], ["N", 0.7232, 0.3524, 0.7764], ["La", 0.8424, 0.5311, 0.8803], ["La", 0.2476, 0.3117, 0.6284], ["La", 0.3, 0.7305, 0.6309], ["La", 0.3112, 0.2092, 0.6972], ["O", 0.1654, 0.7992, 0.5979], ["O", 0.0249, 0.2259, 0.9061], ["O", 0.0076, 0.0038, 0.7861], ["O", 0.3657, 0.3133, 0.9168], ["N", 0.2937, 0.3027, 0.7934], ["O", 0.6566, 0.5602, 0.861], ["O", 0.8969, 0.3957, 0.8474], ["O", 0.917, 0.4453, 0.714], ["O", 0.6208, 0.3566, 0.904], ["La", 0.8952, 0.4334, 0.622], ["La", 0.7807, 0.82, 0.807], ["O", 0.0255, 0.5302, 0.9659], ["O", 0.3497, 0.6911, 0.9646], ["O", 0.6166, 0.6018, 0.7856], ["La", 0.5888, 0.922, 0.9395], ["N", 0.7009, 0.3423, 0.9633], ["La", 0.1059, 0.8708, 0.76], ["O", 0.9119, 0.7461, 0.7242], ["Hf", 0.4832, 0.4109, 0.8799], ["La", 0.7444, 0.9949, 0.633], ["O", 0.7699, 0.2435, 0.6543], ["La", 0.4867, 0.9323, 0.7019], ["N", 0.6544, 0.342, 0.6038], ["La", 0.2042, 0.0942, 0.8305], ["O", 0.4748, 0.3675, 0.6579], ["La", 0.7649, 0.1171, 0.835], ["O", 0.9056, 0.6951, 0.7884], ["La", 0.9716, 0.2976, 0.683], ["La", 0.4908, 0.148, 0.6324], ["N", 0.1041, 0.5224, 0.6564], ["O", 0.1546, 0.6808, 0.7782], ["La", 0.4346, 0.0531, 0.8832], ["O", 0.3873, 0.6341, 0.7629], ["O", 0.2946, 0.0056, 0.7979], ["Hf", 0.0774, 0.217, 0.7908], ["O", 0.4973, 0.9847, 0.6006], ["La", 0.1708, 0.7527, 0.9264], ["La", 0.4643, 0.2195, 0.7701], ["La", 0.5205, 0.7551, 0.8675], ["O", 0.0464, 0.5129, 0.9021], ["O", 0.214, 0.9774, 0.8999], ["La", 0.769, 0.6997, 0.9443], ["O", 0.8347, 0.8512, 0.655], ["O", 0.8545, 0.6755, 0.6007], ["O", 0.5038, 0.0367, 0.752], ["O", 0.5959, 0.6895, 0.9155], ["La", 0.0415, 0.6752, 0.686], ["O", 0.7062, 0.9972, 0.7931], ["N", 0.0351, 0.2007, 0.8306], ["O", 0.849, 0.1961, 0.5988], ["O", 0.3387, 0.1696, 0.9654], ["La", 0.9263, 0.3341, 0.9391], ["O", 0.5301, 0.3619, 0.7272], ["La", 0.1347, 0.1074, 0.9298], ["N", 0.4141, 0.6653, 0.8227], ["La", 0.649, 0.5867, 0.6303], ["La", 0.4172, 0.8565, 0.7959], ["O", 0.2796, 0.1253, 0.6145], ["O", 0.2087, 0.8526, 0.6558], ["La", 0.1712, 0.5578, 0.7426], ["Hf", 0.5206, 0.3203, 0.9454], ["O", 0.3958, 0.2395, 0.8564], ["O", 0.4762, 0.1255, 0.6848], ["O", 0.4881, 0.0064, 0.9671], ["La", 0.0513, 0.8981, 0.6281], ["La", 0.9162, 0.9529, 0.7001], ["O", 0.5115, 0.9826, 0.8439], ["O", 0.1494, 0.0531, 0.7274], ["O", 0.2343, 0.762, 0.7187], ["N", 0.4181, 0.8508, 0.9035], ["O", 0.3532, 0.4983, 0.8808], ["La", 0.3563, 0.5277, 0.9332], ["O", 0.0101, 0.343, 0.7726], ["O", 0.9843, 0.0244, 0.5997], ["O", 0.1534, 0.8431, 0.9668], ["La", 0.7371, 0.556, 0.7507], ["O", 0.9764, 0.9703, 0.9654], ["N", 0.1043, 0.1729, 0.6707], ["La", 0.6784, 0.3582, 0.688], ["O", 0.6583, 0.8162, 0.6004], ["O", 0.7518, 0.9079, 0.8485], ["Hf", 0.414, 0.5334, 0.794], ["N", 0.4428, 0.4842, 0.601], ["O", 0.9276, 0.703, 0.9133], ["La", 0.1043, 0.3812, 0.8688], ["O", 0.1567, 0.3295, 0.963], ["N", 0.7718, 0.0622, 0.7099], ["O", 0.8115, 0.1318, 0.9662], ["O", 0.6694, 0.8163, 0.9694], ["N", 0.5241, 0.4952, 0.9628], ["La", 0.76, 0.1605, 0.7538], ["N", 0.1626, 0.5025, 0.5867], ["O", 0.5141, 0.8719, 0.6565]]}, "definitions": "The barrier for holes is the channel's valence edge less the insulator's, and that for electrons is the insulator's conduction edge less the channel's. By our own rule, the glass's valence edge passes over one filled level for every 20 anions, which in oxides usually puts it 0.2 to 0.7 eV under the highest, and with nitrogen can put it further. Its conduction edge passes over up to as many empty levels that are spread over fewer than ten atoms.", "run_times": ["r²SCAN and HSE06 on the channel's crystal (8 atoms): 8 s on 16 vCPUs (Intel Xeon).", "melt, quench and vibrations of the glass with PET-MAD, 6 runs (94 atoms): 772 to 1,903 s each on 4 vCPUs (AMD EPYC, Intel Xeon).", "r²SCAN relaxation of the glass in the DFT code, 6 runs (94 atoms): 177 to 720 s each on 16 vCPUs (AMD EPYC, Intel Xeon).", "levels of the glass in the DFT code, once with HSE06 and twice with dielectric-dependent PBE0, 6 runs (94 atoms): 353 to 561 s each on 16 vCPUs (AMD EPYC, Intel Xeon).", "melt and quench of the insulator on the channel with PET-MAD, 10 runs (268 atoms): 958 to 1,598 s each on 16 vCPUs (AMD EPYC, Intel Xeon).", "r²SCAN relaxation of the stack in the DFT code, 10 runs (364 atoms): 292 to 1,184 s each on 16 vCPUs (AMD EPYC, Intel Xeon)."]}